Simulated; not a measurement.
{"series": "Mo through openings in monolayer 1H-TaS₂", "what_changes": "the opening", "about": "These values are gathered from the members' own records, and the series may have further members that aren't given here. A pair of members is compared in the methods that have both. The methods disagree on it if two put it in opposite orders, each by more than any stated margin, and it's otherwise too close to tell if one is within that margin. Signs are counted likewise. A percentage is null where the mean size is within the margin. Agreement between methods doesn't show that they're right.", "quantities": [{"quantity": "the barrier for one neutral atom to pass through, from where it lands on the upper face (0 where it falls into the opening; a low one can hide a deep trap, as it leaves out the energy to get away), in eV", "methods_and_checks": ["Plane-wave PAW DFT in our DFT code, on a neutral, free-standing sheet. r²SCAN+rVV10 (in TaS₂ and NbS₂, rev-vdW-DF2) relaxed the minima and paths, which the learned potential PET-MAD-S 1.6 proposed, and the other functionals are single points at its structures. The barriers are unchecked, as we found no measured one for a metal's passage through a known opening. Against related measurements, mostly on supported sheets or bulk crystals, r²SCAN+rVV10 missed two of our marks. Taking a top under the free atom's energy plus 0.3 eV as passable, it gave 4 of 5 reported outcomes (3 of them inferred with DFT's help), but not the only one that was blocked, Au at bilayer silica. For K on graphene it gave a binding 46% (0.46 eV) stronger, and a height just over 7% lower, than those on graphite, against marks of 25% and 7%. It met our marks on 6 bond lengths in graphene's holes (1.2% off on average; 4 are EXAFS fits of N-doped carbon powders) and on adatoms' sites and magnetism (5 of 6 right, but not Co's site). The search can miss a lower path or minimum. A second one, with other random starts and twice the effort, moved 5 of 58 random cases' barriers by over 0.1 eV: one down by 0.4 eV (53%), and four up by 8 to 14%. Another learned potential led DFT to a barrier over 0.1 eV lower in 2 of 27 (by 4 to 5%), and to such a deeper minimum in 1 of 28 (by 7% of its binding). Cells about twice as large moved 10 barriers by 0.05 eV on average (1.5% of their mean, but 45% of the smallest), and their binding energies by up to 7%, though the cases that depend most on the k-mesh weren't among them. In 4 cases VASP, on the same structures, differed by up to 0.02 eV in the barrier (at most 8%) and up to 0.13 eV in the binding energy (29% of that one)."], "members": [{"member": "O in place of one S of the upper face", "note": "On the way from below the atom meets a trap, out of which it has to climb about 2.9 eV in rev-vdW-DF2, more than the barrier from that side.", "rev-vdW-DF2": 2.45, "r²SCAN+rVV10": 2.7, "RPBE": 2.36}, {"member": "no defect", "note": "A trap lies on the path, out of which the atom has to climb about 2.5 eV in rev-vdW-DF2, more than the barrier from above.", "rev-vdW-DF2": 2.25, "r²SCAN+rVV10": 2.41, "RPBE": 2.14}, {"member": "one S vacancy in the upper face", "note": "A trap lies on the path, out of which the atom has to climb about 2.2 eV in rev-vdW-DF2, more than the barrier from above. On the way from below the atom meets a trap, out of which it has to climb about 2.2 eV in rev-vdW-DF2, more than the barrier from that side.", "rev-vdW-DF2": 2.01, "r²SCAN+rVV10": 2.09, "RPBE": 2.24}, {"member": "one Ta vacancy", "note": "From above the atom relaxes as far as it does from below, so no barrier was found on the way in. What holds it back is the depth of its minimum. Another drop stopped further out, at a height of 2.2 Å and 5.8 eV higher in rev-vdW-DF2, and the hop in from there wasn't climbed. In rev-vdW-DF2 the opening holds the atom 6.7 eV more tightly than the perfect sheet does, so getting away costs more than passing.", "rev-vdW-DF2": 0.0}, {"member": "two S vacancies, one in each face and as close as they can be", "rev-vdW-DF2": 2.26, "r²SCAN+rVV10": 2.56, "RPBE": 2.51}], "agreement": {"margin": 0.1, "all methods": {"on_each_member's_sign": {"agree": 4, "disagree": 0}, "on_each_pair's_order": {"agree": 3, "disagree": 1, "too_close_to_tell": 2}}, "r²SCAN+rVV10 against rev-vdW-DF2": {"on_each_member's_sign": {"agree": 4, "disagree": 0}, "on_each_pair's_order": {"agree": 5, "disagree": 0, "too_close_to_tell": 1}, "mean_difference": 0.198, "mean_absolute_difference_as_percent_of_the_mean_size": 8.8, "mean_absolute_difference_in_changes_between_members_as_percent_of_their_mean_size": 56.4}, "RPBE against rev-vdW-DF2": {"on_each_member's_sign": {"agree": 4, "disagree": 0}, "on_each_pair's_order": {"agree": 3, "disagree": 1, "too_close_to_tell": 2}, "mean_difference": 0.07, "mean_absolute_difference_as_percent_of_the_mean_size": 7.6, "mean_absolute_difference_in_changes_between_members_as_percent_of_their_mean_size": 105.3}}}, {"quantity": "the atom's binding energy in the deepest minimum that was found at the opening with the sheet's atoms in their places, from the free atom (positive where it binds), in eV", "methods_and_checks": ["Plane-wave PAW DFT in our DFT code, on a neutral, free-standing sheet. r²SCAN+rVV10 (in TaS₂ and NbS₂, rev-vdW-DF2) relaxed the minima and paths, which the learned potential PET-MAD-S 1.6 proposed, and the other functionals are single points at its structures. The barriers are unchecked, as we found no measured one for a metal's passage through a known opening. Against related measurements, mostly on supported sheets or bulk crystals, r²SCAN+rVV10 missed two of our marks. Taking a top under the free atom's energy plus 0.3 eV as passable, it gave 4 of 5 reported outcomes (3 of them inferred with DFT's help), but not the only one that was blocked, Au at bilayer silica. For K on graphene it gave a binding 46% (0.46 eV) stronger, and a height just over 7% lower, than those on graphite, against marks of 25% and 7%. It met our marks on 6 bond lengths in graphene's holes (1.2% off on average; 4 are EXAFS fits of N-doped carbon powders) and on adatoms' sites and magnetism (5 of 6 right, but not Co's site). The search can miss a lower path or minimum. A second one, with other random starts and twice the effort, moved 5 of 58 random cases' barriers by over 0.1 eV: one down by 0.4 eV (53%), and four up by 8 to 14%. Another learned potential led DFT to a barrier over 0.1 eV lower in 2 of 27 (by 4 to 5%), and to such a deeper minimum in 1 of 28 (by 7% of its binding). Cells about twice as large moved 10 barriers by 0.05 eV on average (1.5% of their mean, but 45% of the smallest), and their binding energies by up to 7%, though the cases that depend most on the k-mesh weren't among them. In 4 cases VASP, on the same structures, differed by up to 0.02 eV in the barrier (at most 8%) and up to 0.13 eV in the binding energy (29% of that one)."], "members": [{"member": "O in place of one S of the upper face", "rev-vdW-DF2": 5.82, "r²SCAN+rVV10": 4.74, "RPBE": 4.62}, {"member": "no defect", "rev-vdW-DF2": 5.22, "RPBE": 4.01}, {"member": "one S vacancy in the upper face", "rev-vdW-DF2": 5.1, "r²SCAN+rVV10": 4.24}, {"member": "one Ta vacancy", "rev-vdW-DF2": 11.71, "r²SCAN+rVV10": 11.17, "RPBE": 10.58}, {"member": "two S vacancies, one in each face and as close as they can be", "rev-vdW-DF2": 5.66, "r²SCAN+rVV10": 4.92, "RPBE": 4.5}]}]}